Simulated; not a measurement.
{"formula": "BaAg2Au2", "space_group": "I4/mmm", "property": "Mössbauer parameters", "of": {"nucleus": "197Au"}, "method": {"name": "r²SCAN", "program": "dft", "known_error": "Those of linear gold(I) were 11 to 38% too small, and those of square-planar gold(III) up to 1.9 mm/s off, most of all where the measured one is near zero."}, "notes": ["Spin–orbit coupling is left out, which can move the gradients at and beside Au. In our tests it moved some heavy elements' by next to nothing, and Bi's in Bi₂Se₃ by over half.", "The line was fitted to shifts from −1.47 to +2.45 mm/s, so one outside that range may be further off."], "values": {"sites": {"Au": {"isomer_shift_mm_per_s": null, "quadrupole_splitting_mm_per_s": -3.02, "Vzz_1e21_V_per_m2": -28.4, "asymmetry": 0, "Vzz_axis": "along c (towards a neighbouring Au)"}}}, "structure": {"cell": {"a": 4.421, "c": 12.396}, "sites": [["Ba", "2a", 0, 0, 0], ["Ag", "4d", 0, 0.5, 0.25], ["Au", "4e", 0, 0, 0.39]], "relaxed_in": "r²SCAN", "starting_structure": "a calculated one from the Open Quantum Materials Database"}, "ground_state": {"method": "r²SCAN", "program": "dft", "energy_above_hull_meV_per_atom": 70, "magnetic_order": "none"}, "notes_on_the_results": {"notes": ["The parameters are for atoms at rest. Velocities are for the γ ray of 77.3 keV. The splitting has the sign of eQVzz, for the ground level's tabulated quadrupole moment Q of +547 mb (Stone, IAEA, INDC(NDS)-0833, 2021).", "At Au the isomer shift comes out as +4.70 mm/s.", "By Löwdin's projections in the DFT code, Au's d orbitals hold 9.75 electrons, and dxy + dx²−y² − (dxz + dyz)/2 − dz² is +0.01, with z along the axis of Vzz. These counts move charge from anions to cations, so they compare only between sites with like neighbours, and to about 0.03 electron. A positive imbalance makes Vzz more positive, but uneven p orbitals, which aren't counted, often outweigh it.", "The isomer shift is against a source in Pt, from the density at the nucleus by a straight line that is fitted to the measured shifts of 12 sites. It misses those by nearly a fifth of their range, so the shift isn't given as a value."]}, "run_times": {"this_property": ["r²SCAN single point with electric field gradients (5 atoms, 4,000 k-points): 1.8 min on 4 vCPUs (Intel Xeon).", "r²SCAN single point with electric field gradients on a coarser k-mesh as a check (5 atoms, 1,600 k-points): 14 s on 4 vCPUs (Intel Xeon).", "r²SCAN single point (5 atoms, 800 k-points): 14 s on 4 vCPUs (AMD EPYC).", "Together these used 9.2 vCPU-minutes."]}}